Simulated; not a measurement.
{"title": "Selective deposition: the packing of a layer of aniline on Si(100)-(2×1), with one H on each dimer atom", "series": [{"series": "Selective deposition: a layer of aniline on each surface", "what_changes": "the surface"}, {"series": "Selective deposition: a layer of each inhibitor on Si(100)-(2×1), with one H on each dimer atom", "what_changes": "the inhibitor"}], "layer": "a layer of C₆H₆N and H from aniline, held by N–Si bonds, in which each molecule has opened one of the face's own bonds", "equation": "aniline → C₆H₆N* + H*", "notation": "A star marks what is bound to the surface. The bonds to the face that are named or listed are only those of each molecule's largest fragment.", "method": {"slab": "The slab was cut from the bulk crystal, with 7 atomic layers and an H-capped back. The lowest 2 layers and their H are held. For this record DFT relaxed all but the 32 held atoms of the slab's 80 (Si₅₆H₂₄), in a periodic cell of 10.87 by 10.87 Å at 90° (1.18 nm²) that is 30 Å high.", "dft": "Plane-wave PAW DFT, with a cutoff of 510 eV (around which the plane waves fade out), a 2×2 mesh of k-points shifted from Γ by 0.5 and 0.5 of a step, Gaussian smearing of 0.01 eV and a dipole correction. Each gas is one molecule in a box, at the same cutoff. Structures were converged on r²SCAN+rVV10's own forces, nearly always to 0.04 eV/Å, and to 0.1 unless a doubt says otherwise, by our optimiser, in which a learned potential only chooses the next point. Each energy is then a single point with a search for lower electronic states, magnetic ones included. The values in HSE06-D3(BJ), optB88-vdW, rev-vdW-DF2 and ωB97M-V are such single points on r²SCAN+rVV10's structures, and not those methods' own minima or saddles.", "form": "Its form is the product of a first reaction on the clean face: scission of its N–H bond. Each molecule adds across a bond of the face's, which opens. Only bonds between the same elements as in that reaction, at about the same depths, were tried, and at most one at each of the face's atoms.", "search": "Molecules were added one at a time, from 333 starts in all, which the potential PET-MAD (PET-MAD-S 1.6, learned from r²SCAN without spin), with D3(BJ) added, relaxed and ranked. In that search each took the lowest site that was left, and the earlier ones kept theirs, though DFT may have preferred other sites at each coverage. The best were also annealed from 450 K with a second learned potential. At each listed coverage DFT took a few steps from the best few of each search, and relaxed the lowest. A lower packing may exist."}, "known_errors": ["This method's transition states missed our check against measurements: r²SCAN+rVV10 put 18 of 19, mostly of small molecules on silicon and metals, lower against the gas than experiments do, and was off by 0.38 eV on average (76% of their mean size, or 3.7 decades in a rate at 250 °C), and rev-vdW-DF2 by 0.30 eV (59%). A second check judged r²SCAN+rVV10's mean errors by pass marks that we fixed beforehand. Its measurements are mostly of small molecules, and its desorptions mostly of weakly bound ones, near 200 K. The 55 free-energy barriers to desorption from metals were 22% off, mostly too high, which passes, but is no better than guessing one value for all (rev-vdW-DF2 was 30% off, mostly too low, and misses). Without Au and Ag r²SCAN+rVV10's error is 32%, which would miss. The 31 on bare oxides and graphite were 18% off, which passes (rev-vdW-DF2 was 29% off, and misses). The 20 prefactors of desorption were 1.5 decades off, mostly too high, which only just passes, but is no better than guessing one value for all. The 16 free-energy barriers to a first reaction on metals were 26% off, mostly too low, which misses (rev-vdW-DF2 was 26% off, mostly too low, and misses). The 14 free-energy barriers to a layer's decomposition on metals were 51% off, mostly too high, which misses, and is no better than guessing one value for all (rev-vdW-DF2 was 50% off, and misses). The worst was four times too high, in a perfect layer that left its fragments no free site, and 3 more layers gave no value. The 10 chances that a precursor reacts at a collision were 4.2 decades off, too high in 8, which misses, and is no better than guessing one value for all (rev-vdW-DF2 was 4.0 decades off, too high in 8, and misses). About half of those references are our estimates from the dose that saturates a face, whereas the calculation is for its best site. The 12 chances that H₂ or CH₄ reacts at a collision with a metal were 1.6 decades off, too high in 12, which passes (rev-vdW-DF2 was 1.0 decades off, too high in 10, and passes). The 43 full layers' densities were 27% off, which misses. On metals the outcome was right for 42 of 43 molecules that react on heating, and 18 of 27 that leave whole, which misses. Another 5 of its slowest cases hadn't ended. No rate was checked for a precursor of Mo, Ru or Hf, on a native oxide, or for any precursor on a layer.", "Of 30 random early layers that were searched again, twice as hard and from another seed, 28 (nine on conductors) were compared in r²SCAN+rVV10, as the other two had since been given another form. The full layer's count changed in 10 (36%), by one molecule in seven and by two in three, so its density is rough. At the same coverage the mean energy of adding moved by 0.05 eV on average (4% of its mean size), either way. The first molecule's moved by over 0.1 eV in five, and by 0.69 eV (32%) at most.", "This is the flat monohydride, whereas a wafer that was last cleaned in HF is rougher and richer in H.", "Every molecule takes one form, that of the first on the clean face, and counts only if it lies about as close to the face as that. Later reactions, such as further bonds to the face or cross-links, are left out, as are the barriers to adding each molecule. The cell holds a whole number of molecules, so the density comes in steps of 0.85 per nm². A real layer has disorder and gaps that so small a cell can't show.", "Energies are electronic ones, extrapolated to no smearing, with no zero-point, thermal or entropy terms and no spin–orbit coupling. They hold for this slab and coverage, and the slab's size wasn't varied for this case.", "These are calculated steps on ideal slabs, and no forecast of whether or where a film grows, even where the methods agree. A rule that we built on such steps called 22 of 50 published cases of selective deposition rightly (44%), where always saying “no selectivity” gets 25.", "Our H-terminated Si(100) is taken to keep all its H, but a dimer's loss of H₂ costs only 2.2 eV on average in r²SCAN+rVV10. So a hot face has some bare dimers, whose reactions are left out, and can outweigh those that are given."], "coverages": {"about": "An energy of adding is the equation's, for each molecule that was added since the row before, and is negative where that is favourable. Heights are those of each molecule's top atom above the clean face's four highest heavy atoms. The hidden share and the widest opening (a circle's diameter) are of the molecules' van der Waals spheres, seen from straight above. The spacing is the mean distance to the nearest molecule's foot. Charges are Bader's, for each molecule's largest fragment. All but the energies are r²SCAN+rVV10's.", "in_order": [{"molecules": 0, "per_nm2": 0.0, "dipole_e_Å": 0.04, "levels_from_the_vacuum_eV": {"highest_filled": -5.24, "lowest_empty": -3.56}}, {"molecules": 1, "per_nm2": 0.8, "energy_of_adding_eV": {"r²SCAN+rVV10": -0.59, "rev-vdW-DF2": -0.56, "optB88-vdW": -0.77, "HSE06-D3(BJ)": -0.64, "ωB97M-V": -0.77}, "bonds_to_the_face": {"N–Si": {"for_each_molecule": 1.0, "mean_Å": 1.74}}, "heights_Å": [4.9], "spacing_Å": 10.9, "hidden_share": 0.31, "widest_opening_Å": 8.1, "charge_e": -0.79, "dipole_e_Å": 0.08, "levels_from_the_vacuum_eV": {"highest_filled": -5.15, "lowest_empty": -3.45}}, {"molecules": 2, "per_nm2": 1.7, "bonds_to_the_face": {"N–Si": {"for_each_molecule": 1.0, "mean_Å": 1.74}}, "heights_Å": [4.9, 5.2], "spacing_Å": 4.9, "hidden_share": 0.54, "widest_opening_Å": 5.5, "charge_e": -0.79, "dipole_e_Å": 0.1, "levels_from_the_vacuum_eV": {"highest_filled": -5.1, "lowest_empty": -3.39}}, {"molecules": 3, "per_nm2": 2.5, "bonds_to_the_face": {"N–Si": {"for_each_molecule": 1.0, "mean_Å": 1.75}}, "heights_Å": [4.9, 5.1, 5.2], "spacing_Å": 5.0, "hidden_share": 0.77, "widest_opening_Å": 3.3, "charge_e": -0.78, "dipole_e_Å": 0.13, "levels_from_the_vacuum_eV": {"highest_filled": -5.05, "lowest_empty": -3.34}}, {"molecules": 4, "per_nm2": 3.4, "is": "the full layer", "bonds_to_the_face": {"N–Si": {"for_each_molecule": 1.0, "mean_Å": 1.75}}, "heights_Å": [5.3, 5.3, 5.3, 5.3], "spacing_Å": 5.1, "hidden_share": 0.95, "widest_opening_Å": 1.0, "charge_e": -0.78, "dipole_e_Å": 0.13, "levels_from_the_vacuum_eV": {"highest_filled": -5.03, "lowest_empty": -3.34}}]}, "full_layer": {"criterion": "By our own criterion the layer is full once further molecules would each gain over 0.5 eV less than the first, on average. That is the least limit that we use.", "molecules": 4, "per_nm2": 3.4, "beyond": "The search saw no open site left of the sort that this form needs.", "count_by_each_method_among_the_listed_coverages": {"r²SCAN+rVV10": 4, "rev-vdW-DF2": 4, "optB88-vdW": 4, "HSE06-D3(BJ)": 4, "ωB97M-V": 4}}, "values": [{"quantity": "the energy of adding the first molecule", "eV": {"r²SCAN+rVV10": -0.59, "rev-vdW-DF2": -0.56, "optB88-vdW": -0.77, "HSE06-D3(BJ)": -0.64, "ωB97M-V": -0.77}, "agreement": "The slab's 5 methods with dispersion agree on the sign, and span 0.21 eV, or 36% of r²SCAN+rVV10's value."}, {"quantity": "the mean energy of adding a molecule, up to the full layer", "eV": {"r²SCAN+rVV10": -0.61, "rev-vdW-DF2": -0.55, "optB88-vdW": -0.8, "HSE06-D3(BJ)": -0.7, "ωB97M-V": -0.83}, "agreement": "The slab's 5 methods with dispersion agree on the sign, and span 0.28 eV, or 46% of r²SCAN+rVV10's value."}], "structure": {"about": "The full layer as r²SCAN+rVV10 relaxed it, in Å, without the hydrogens on carbon. The vacuum lies along +z.", "cell_in_the_plane": [[10.87, 0.0], [0.0, 10.87]], "molecules": ["N 8.26 10.61 16.69; C 8.89 11.48 17.60; C 8.43 12.78 17.79; C 9.02 13.60 18.74; C 10.09 13.15 19.50; C 10.56 11.85 19.31; C 9.98 11.03 18.35; H 8.58 9.66 16.79; H 9.59 9.46 15.01", "N 7.89 5.54 16.69; C 8.75 6.17 17.60; C 10.06 5.72 17.79; C 10.87 6.32 18.74; C 10.41 7.38 19.51; C 9.11 7.84 19.31; C 8.29 7.25 18.36; H 6.94 5.85 16.79; H 6.74 6.87 15.01", "N 2.83 5.18 16.69; C 3.44 6.05 17.60; C 4.52 5.60 18.38; C 5.09 6.43 19.33; C 4.62 7.72 19.52; C 3.56 8.18 18.74; C 2.98 7.36 17.78; H 3.15 4.23 16.80; H 4.15 4.02 15.01", "N 2.47 0.12 16.69; C 3.33 0.74 17.60; C 4.64 0.27 17.79; C 5.46 0.85 18.74; C 5.01 1.91 19.52; C 3.72 2.39 19.33; C 2.89 1.82 18.37; H 1.52 0.45 16.80; H 1.30 1.43 15.00"], "atoms_of_the_face_that_they_are_bonded_to": "Si 2.43 5.67 15.06; Si 5.67 7.91 14.97; Si 2.95 -0.29 15.06; Si 5.19 2.95 14.97; Si 8.38 5.14 15.06; Si 10.63 8.39 14.97; Si 7.86 11.10 15.06; Si 0.23 2.47 14.96"}, "notes_on_the_results": {"doubts": ["By r²SCAN+rVV10 this form wouldn't be taken up in 100 s at 100 Pa and then stay for a second, between 100 and 300 °C, so the layer may not form."]}, "run_times": ["search for a layer's packing with the learned potential PET-MAD and D3(BJ), 5 runs (94 to 150 atoms): 2 to 606 s each on 32 vCPUs (AMD EPYC).", "r²SCAN+rVV10 relaxation, with the learned potential PET-MAD choosing the steps, 3 runs (80 to 122 atoms): 22 to 118 s each on 16 vCPUs (AMD EPYC).", "r²SCAN+rVV10 single point, with a search for lower electronic states, 7 runs (80 to 136 atoms): 52 to 316 s each on 16 vCPUs (AMD EPYC, Intel Xeon).", "anneals by molecular dynamics, and relaxations with a learned potential, and not DFT, 4 runs (94 to 136 atoms): 108 to 230 s each on one shared H100.", "r²SCAN+rVV10 start of a relaxation, with the learned potential PET-MAD choosing the steps, 19 runs (94 to 136 atoms): 36 to 324 s each on 16 vCPUs (AMD EPYC, Intel Xeon).", "r²SCAN+rVV10 relaxation of a molecule in the DFT code, with the learned potential PET-MAD choosing the steps (14 atoms): 44 s on 8 vCPUs (AMD EPYC).", "r²SCAN+rVV10 single point of a molecule in the DFT code, with a search for lower electronic states (14 atoms): 64 s on 8 vCPUs (AMD EPYC).", "search for a layer's weakest molecule with the learned potential PET-MAD and D3(BJ) (136 atoms): 82 s on 16 vCPUs (AMD EPYC).", "rev-vdW-DF2 single point, with a search for lower electronic states, 5 runs (80 to 136 atoms): 40 to 229 s each on 16 vCPUs (AMD EPYC, Intel Xeon).", "optB88-vdW single point, with a search for lower electronic states, 5 runs (80 to 136 atoms): 53 to 148 s each on 16 vCPUs (AMD EPYC, Intel Xeon).", "HSE06-D3(BJ) single point, with a search for lower electronic states (80 atoms): 14 s on one H100.", "ωB97M-V single point, with a search for lower electronic states, 5 runs (80 to 136 atoms): 993 to 2,707 s each on 16 vCPUs (AMD EPYC, Intel Xeon).", "HSE06-D3(BJ) single point, with a search for lower electronic states, 4 runs (94 to 136 atoms): 296 to 798 s each on 16 vCPUs (AMD EPYC, Intel Xeon).", "rev-vdW-DF2 single point of a molecule in the DFT code, with a search for lower electronic states (14 atoms): 30 s on 8 vCPUs (AMD EPYC).", "optB88-vdW single point of a molecule in the DFT code, with a search for lower electronic states (14 atoms): 28 s on 8 vCPUs (AMD EPYC).", "HSE06-D3(BJ) single point of a molecule in the DFT code, with a search for lower electronic states (14 atoms): 70 s on 8 vCPUs (Intel Xeon).", "ωB97M-V single point of a molecule in the DFT code, with a search for lower electronic states (14 atoms): 86 s on 8 vCPUs (AMD EPYC)."]}